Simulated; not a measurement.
{"formula": "CsHgSbCl6", "space_group": "P312", "property": "Bader charges", "method": {"name": "r²SCAN+rVV10, with Bader's analysis of the density", "program": "our DFT code", "known_error": "In our tests on over 100 crystals, our DFT code's and VASP's mean charges of an element differed by 0.01 e in the median, and by about 0.3 e at most, in perchlorates, where our DFT code's match a calculation with all the electrons."}, "notes": ["A Bader charge is not an oxidation state: in a salt it's usually smaller, and in an alloy it also counts how the atoms share the space.", "Our own script averages the atoms' charges, and gives any maximum of the density on a bond between two like atoms of a non-metal or metalloid to those atoms.", "The values leave out spin–orbit coupling.", "The remaining notes are on the crystal's structure and ground state.", "The gap of a halide in r²SCAN+rVV10 is typically 25 to 35% too narrow, by our tests."], "values": {"mean_charges_e": {"Cs": 0.9, "Hg": 0.98, "Sb": 1.71, "Cl": -0.6}, "mean_basin_volumes_Å3": {"Cs": 39.6, "Hg": 19.8, "Sb": 18.8, "Cl": 33.7}}, "structure": {"cell": {"a": 6.931, "c": 7.56}, "sites": [["Cs", "1a", 0, 0, 0], ["Hg", "1d", "1/3", "2/3", 0.5], ["Sb", "1f", "2/3", "1/3", 0.5], ["Cl", "6l", 0.3765, 0.0013, 0.2951]], "relaxed_in": "r²SCAN+rVV10", "starting_structure": "a calculated one from the Alexandria database"}, "ground_state": {"method": "r²SCAN+rVV10", "program": "our DFT code", "energy_above_hull_meV_per_atom": 76, "magnetic_order": "none"}, "notes_on_the_results": {"notes": ["The basins leave out 11% of the cell, where the density is under 0.001 electrons per bohr³."]}, "run_times": {"this_property": ["Our DFT code, r²SCAN+rVV10 single point with Bader charges (9 atoms, 150 k-points): 39 s on 4 vCPUs (Intel Xeon)."]}}